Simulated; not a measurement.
{"formula": "CuS", "space_group": "P6_3/mmc", "property": "relaxed structure and ground state", "method": {"name": "r²SCANh", "program": "dft", "in_general": "The crystal is relaxed with density functional theory in a plane-wave PAW code, using r²SCANh, a hybrid of r²SCAN with a tenth of exact exchange, with spin. DFT starts from a learned potential's guess (PET-MAD or PET-OMat) where that lies near the starting structure, and from the starting structure too where the guess goes far. A few collinear magnetic orders are tried wherever a moment survives, and the relaxation keeps the starting symmetry unless such an order lowers it. All this is at 0 K, for perfectly ordered crystals, without zero-point energy, spin–orbit coupling, a Hubbard U or long-range dispersion forces. Here r²SCAN relaxes each crystal first and searches its magnetic orders. r²SCANh then relaxes it again on a coarser k-mesh, and its energy is corrected to the usual mesh by the change that r²SCAN shows between the two. That leaves an error of about 2 meV per atom in an insulator, and up to 20 in a metal. Where both functionals give a crystal no moments and a gap of over 0.15 eV, and r²SCAN shows that the coarser mesh displaces its structure, that is corrected in the same way."}, "notes": ["r²SCANh began from r²SCAN's result, and ran on a coarser k-mesh. Its energy is corrected to the usual mesh by the change that r²SCAN shows between the two, which in a metal leaves it uncertain by 5 to 20 meV per atom."], "structure": {"cell": {"a": 3.776, "c": 16.334}, "sites": [["Cu", "2c", "1/3", "2/3", 0.25], ["Cu", "4f", "1/3", "2/3", 0.6066], ["S", "2d", "1/3", "2/3", 0.75], ["S", "4e", 0, 0, 0.0636]], "relaxed_in": "r²SCANh", "starting_structure": "a measured one from the Crystallography Open Database", "before_relaxation": {"space_group": "P6_3/mmc", "cell": {"a": 3.796, "c": 16.382}, "sites": [["Cu", "2c", "1/3", "2/3", 0.25], ["Cu", "4f", "1/3", "2/3", 0.6072], ["S", "2d", "1/3", "2/3", 0.75], ["S", "4e", 0, 0, 0.0637]]}}, "values": {"volume_Å3_per_atom": 16.81, "density_g_per_cm3": 4.72, "formation_energy_eV_per_atom": -0.298, "band_gap_eV": 0.0, "magnetic_order": "none"}, "measured": ["Measured at an unlisted temperature: a = 3.796 Å and c = 16.382 Å (Ohmasa et al., Mineralogical Journal, 1977; COD 9009723). The relaxed volume is 1.3% smaller. In the measured cell, the relaxed fractional coordinates put every atom within 0.01 Å of its measured place."], "notes_on_the_results": {"notes": ["Relaxed CuS: space group P6_3/mmc, 12 atoms in the primitive cell, 16.81 Å³ per atom, 4.72 g/cm³", "Neighbours: Cu1 has 3 S at 2.18 Å [CuS₃ trigonal plane]. Cu2 has 4 S (3 at 2.29 and 1 at 2.34 Å) [CuS₄ tetrahedron]. S1 has 5 Cu (3 at 2.18 and 2 at 2.34 Å). S2 has 1 S at 2.08 Å and 3 Cu at 2.29 Å. The shortest Cu–Cu distance is 3.20 Å.", "Formation energy: −0.298 eV per atom, from fcc Cu (space group Fm-3m) and orthorhombic S₈ (space group Fddd).", "Magnetism: no moments. No lower state with moments came from a search in r²SCAN, or from a start with high spins in r²SCANh.", "r²SCAN had relaxed the crystal to 16.77 Å³ per atom.", "Band gap (r²SCANh): none, so it is a metal."]}, "run_times": {"this_calculation": ["r²SCAN single point, 7 runs (12 atoms): from 4 s (98 k-points) to 29 s (72 k-points, spin-polarised) on 4 vCPUs (AMD EPYC), summing to 97 s.", "r²SCAN relaxation (12 atoms, 300 k-points, 5 steps): 13 s on 16 vCPUs (AMD EPYC).", "r²SCANh single point, 4 runs (12 atoms, 98 k-points): from 56 s to 2.4 min (spin-polarised) on 16 vCPUs, summing to 7.3 min.", "PBEsol+U single point (12 atoms, 16 k-points, spin-polarised): 3 s on 4 vCPUs (AMD EPYC).", "r²SCANh relaxation (12 atoms, 98 k-points, 4 steps): 2.5 min on 16 vCPUs (AMD EPYC).", "Together these used 2.8 vCPU-hours."]}}